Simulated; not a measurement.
{"formula": "LaP3O9·3H2O", "space_group": "P-6", "property": "piezoelectric response", "method": {"name": "r²SCAN, from the Berry phases and stresses of strained cells, the Born charges and the vibrations at Γ, at 0 K", "program": "dft", "known_error": "In our tests of r²SCAN on three crystals like wurtzite, d₃₃ was 2 to 20% from the measured one, and a soft crystal's coefficients, or those whose electrons' and atoms' parts largely cancel, can be much further off."}, "notes": ["The H nuclei's zero-point motion is left out, and can change the response greatly where a hydrogen bond is short or a group of atoms turns easily.", "The coefficients are the independent ones of one domain, in Voigt's notation, with x along a and y in the plane of a and b. e is for a held strain, and d for a free crystal. Both change sign in the inverted crystal.", "The remaining notes are on the crystal's structure and ground state.", "The gap in r²SCAN is typically 20 to 30% too narrow, by our tests."], "structure": {"cell": {"a": 6.699, "c": 6.183}, "sites": [["La", "1a", 0, 0, 0], ["H", "6l", 0.0411, 0.497, 0.1233], ["P", "3k", 0.3877, 0.2807, 0.5], ["O", "3j", 0.0335, 0.4043, 0], ["O", "3k", 0.476, 0.0988, 0.5], ["O", "6l", 0.2687, 0.2636, 0.2921]], "relaxed_in": "r²SCAN", "starting_structure": "a measured one from the Crystallography Open Database"}, "values": {"largest_longitudinal_e_C_per_m2": 0.18, "largest_longitudinal_d_pC_per_N": 3.3, "largest_shear_d_pC_per_N": 6.6, "size_of_hydrostatic_d_pC_per_N": 0.0, "largest_longitudinal_g_mV_m_per_N": 55.1, "largest_thickness_coupling_k2_percent": 0.9, "largest_shear_thickness_coupling_k2_percent": 2.0, "largest_clamped_film_e31f_C_per_m2": 0.21, "largest_harvesting_figure_GPa": 0.72, "e_C_per_m2": {"e11": -0.15, "e22": 0.11}, "d_pC_per_N": {"d11": -2.7, "d22": 2.0}, "elastic_constants_GPa": {"C11": 63.8, "C12": 9.1, "C13": 40.7, "C33": 145, "C44": 13.1}}, "ground_state": {"method": "r²SCAN", "program": "dft", "energy_above_hull_meV_per_atom": 32, "magnetic_order": "none"}, "notes_on_the_results": {"notes": ["The longitudinal e is largest in size along (x, y, z) = (0.31, 0.95, 0.00), at +0.18 C/m². Of that, −0.14 comes from the electrons with the atoms held, and +0.32 from the atoms' shifts, to which the vibration at 1024 cm⁻¹ (78% O and 22% P, by kinetic energy) gives +0.22.", "A plate's most nearly longitudinal thickness vibration has a coupling k² of up to 0.9%, with the plate's normal along (x, y, z) = (0.31, 0.95, 0.00). Along it, the static permittivity with the cell held is 6.7, and the stiffness against stretching is 64 GPa. A shear thickness vibration's k² is up to 2.0%, with the normal along (x, y, z) = (0.74, 0.67, 0.00). Its motion is along (x, y, z) = (−0.67, 0.74, 0.00), with an e of 0.18 C/m² in size and a stiffness at zero field of 27.4 GPa. The static permittivity along that normal is 6.7.", "In a film that its substrate holds in the plane, the transverse coefficient e₃₁,f, which is the charge on its faces for a stretch in the plane, is up to 0.21 C/m² in size, with the film's normal along (x, y, z) = (0.31, 0.95, 0.00). With that normal, e₃₁,f is −0.21 C/m² for a stretch along (x, y, z) = (0.95, −0.31, 0.00), against −0.12 for one across that. Of the −0.21, +0.16 comes from the electrons with the atoms held, and −0.37 from the atoms' shifts, to which the vibration at 1024 cm⁻¹ (78% O and 22% P, by kinetic energy) gives −0.25. The harvesting figure e₃₁,f²/ε is up to 0.72 GPa, with the normal along (x, y, z) = (0.31, 0.95, 0.00), where the film's relative permittivity is 6.7.", "In size, the largest longitudinal d is 3.3 pC/N, along (x, y, z) = (0.31, 0.95, 0.00). The largest voltage coefficient g of a plate with electrodes on its faces, which is d over the free crystal's permittivity, both along its normal, is 55.1 mV m/N, along (x, y, z) = (0.31, 0.95, 0.00). The largest shear coefficient of any cut is 6.6 pC/N in size, with the field along (x, y, z) = (0.74, 0.67, 0.00), and the shear in a plane that contains the field. The crystal isn't polar, so an equal pressure on all sides gives no polarisation."]}, "run_times": {"this_property": ["r²SCAN DFPT Γ-point phonons, permittivity and Born charges with their ground state (22 atoms, 4×4×4 k-mesh, further k-points of its own for the field's response): 38 s on 16 vCPUs (Intel Xeon).", "r²SCAN single point with Berry-phase polarisation, 3 runs (22 atoms, 4×4×4 k-mesh): 16 to 24 s each on 4 vCPUs (Intel Xeon), summing to 56 s.", "r²SCAN single point with Berry-phase polarisation, 2 runs (22 atoms, 4×4×4 k-mesh): 10 to 16 s each on 16 vCPUs (Intel Xeon).", "Together these used 21 vCPU-minutes."]}}